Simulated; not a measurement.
{"material": "amorphous Mg₀.₈Ta₀.₂O₁.₃ on GaN", "family": "amorphous insulators on GaN and silicon carbide", "design": {"channel": "GaN", "host": "Mg", "guest": "Ta", "share": 0.2, "nitrogen": 0}, "what": "one cell of amorphous Mg₀.₈Ta₀.₂O₁.₃", "formula": "Mg40Ta10O65", "method": "Quenched from the melt with the learned potential PET-MAD, which also gave the vibrations, and relaxed with its cell in r²SCAN (our DFT code). The gap with vibrations is from one snapshot, so its difference from the gap at rest is noisy. A gap is at Γ. It passes over one filled level for every 20 anions, and up to as many empty ones that are spread over fewer than ten atoms. The optical permittivity is from r²SCAN in VASP.", "check_against_measurements": {"summary": "Barriers for holes were compared with 18 photoemission values from three groups, mostly of simple oxides on GaN. A change of insulator within one group's values was 0.63 eV off, against 1.03 eV for predicting no change, but among the metal oxides alone it was hardly better than predicting no change. Barriers for electrons failed the same check (1.6 eV off, no better than no change), and oxynitrides, the interface's own dipole and the other properties are unchecked.", "properties": {"barrier for holes": {"bar": "missed, with an error in a change of 0.63 eV, where 0.5 was allowed and predicting no change gives 1.03", "least_change_taken_as_resolved": "0.65 eV"}}, "failed": {"barrier for electrons": "an error in a change of 1.63 eV, against a bar of 0.50 and 1.60 for predicting no change"}}, "known_limit": "Against 12 measured cases on GaN and SiC, ten of this method's conduction edges were within about 0.8 eV, as often high as low. MgO's was about 3 eV too low, and that of an oxide of Al and Ti 1.5 eV too high. So a change in the barrier for electrons between insulators was no better than predicting none.", "caveats": ["By our own rule, a cell is partly crystallised if its cations' strongest Bragg peak is over half a perfect crystal's. Glassy ones have 0.15 to 0.4 of it, and some lie between.", "The hybrid's gaps of these glasses can miss those of real films by about 2 eV either way. Silica's is 9.9 eV against a measured 8.9 (Afanas'ev and Stesmans, 2000), and MgO's barriers on GaN are 2.3 eV for holes and 0.1 for electrons, against a measured 1.2 and 2.8 (Supardan and colleagues, 2019)."], "quench_ps": 14.1, "partly_crystallised": false, "density_g_cm3": 4.494, "optical_permittivity_zz": 3.12, "gap_ev": {"r2scan": 3.941, "hse06": 4.94, "dielectric_dependent_pbe0": 6.336, "dielectric_dependent_pbe0_with_vibrations": 6.2}, "cations": {"Mg": {"anions_around": 4.65, "median_bond_angstrom": 2.022}, "Ta": {"anions_around": 5.4, "median_bond_angstrom": 1.932}}, "largest_force_left_ev_angstrom": 0.031, "structure_from_learned_potential": {"lattice_angstrom": [[11.211, 0.0, 0.0], [0.0, 11.211, 0.0], [0.0, 0.0, 11.211]], "sites_fractional": [["O", 0.4055, 0.9078, 0.8375], ["Mg", 0.0829, 0.053, 0.9686], ["O", 0.3666, 0.2045, 0.7753], ["O", 0.8631, 0.9165, 0.1571], ["Mg", 0.6315, 0.3509, 0.2682], ["O", 0.5954, 0.7854, 0.4367], ["Mg", 0.9979, 0.5418, 0.7962], ["Ta", 0.538, 0.5198, 0.9283], ["Mg", 0.109, 0.296, 0.9809], ["Ta", 0.2423, 0.3128, 0.7299], ["O", 0.4679, 0.3564, 0.4726], ["Mg", 0.86, 0.2592, 0.1309], ["O", 0.1475, 0.796, 0.7604], ["Mg", 0.0546, 0.0968, 0.6963], ["O", 0.9139, 0.7107, 0.838], ["Ta", 0.4148, 0.215, 0.3654], ["Mg", 0.6304, 0.212, 0.9532], ["Mg", 0.5918, 0.4012, 0.5936], ["O", 0.8795, 0.2249, 0.6221], ["Mg", 0.2454, 0.1336, 0.1776], ["O", 0.2461, 0.2383, 0.336], ["O", 0.2905, 0.4371, 0.6359], ["Ta", 0.5585, 0.8116, 0.2655], ["O", 0.7222, 0.1544, 0.0937], ["O", 0.8698, 0.6425, 0.1144], ["Mg", 0.5634, 0.0806, 0.1534], ["O", 0.2745, 0.5205, 0.1257], ["O", 0.6252, 0.9637, 0.2721], ["Mg", 0.8652, 0.7616, 0.2481], ["O", 0.2094, 0.7577, 0.2239], ["O", 0.7637, 0.1773, 0.8418], ["Mg", 0.2377, 0.5469, 0.9578], ["O", 0.133, 0.2514, 0.6247], ["O", 0.0979, 0.6611, 0.4314], ["O", 0.4367, 0.8436, 0.1539], ["O", 0.0517, 0.057, 0.5201], ["O", 0.1421, 0.9987, 0.2499], ["Mg", 0.1392, 0.8278, 0.3642], ["Mg", 0.2248, 0.039, 0.5154], ["O", 0.0707, 0.5952, 0.9462], ["Ta", 0.4386, 0.5043, 0.3785], ["Mg", 0.7318, 0.5681, 0.2069], ["Mg", 0.9381, 0.6517, 0.5033], ["O", 0.7504, 0.0148, 0.5253], ["Mg", 0.2016, 0.3821, 0.2358], ["Mg", 0.9032, 0.2861, 0.851], ["Mg", 0.9997, 0.2171, 0.4811], ["O", 0.6148, 0.0165, 0.7181], ["O", 0.235, 0.86, 0.5079], ["O", 0.242, 0.034, 0.0261], ["O", 0.9895, 0.3893, 0.4613], ["Mg", 0.4064, 0.7519, 0.4924], ["O", 0.6833, 0.6076, 0.9096], ["O", 0.3843, 0.5607, 0.8685], ["Mg", 0.5787, 0.9421, 0.8729], ["Mg", 0.9206, 0.9467, 0.5159], ["O", 0.4095, 0.1094, 0.2301], ["O", 0.2662, 0.4914, 0.3756], ["O", 0.6074, 0.5178, 0.3246], ["O", 0.053, 0.4751, 0.2238], ["Mg", 0.717, 0.0827, 0.3669], ["Mg", 0.2619, 0.8887, 0.1235], ["O", 0.0065, 0.9014, 0.955], ["Mg", 0.7705, 0.7287, 0.0019], ["Mg", 0.3595, 0.6743, 0.1478], ["O", 0.7915, 0.3973, 0.2184], ["O", 0.9745, 0.1125, 0.0966], ["O", 0.5957, 0.1984, 0.3354], ["O", 0.5352, 0.3579, 0.9849], ["Ta", 0.9724, 0.0138, 0.243], ["O", 0.8922, 0.1324, 0.3332], ["Ta", 0.7478, 0.1285, 0.6758], ["O", 0.4889, 0.5773, 0.5268], ["Mg", 0.6219, 0.8928, 0.5784], ["Mg", 0.9714, 0.5115, 0.0748], ["O", 0.3846, 0.1216, 0.5031], ["Ta", 0.0919, 0.766, 0.9134], ["Ta", 0.8388, 0.8339, 0.7511], ["O", 0.8866, 0.9976, 0.7213], ["O", 0.2257, 0.015, 0.6986], ["Mg", 0.7286, 0.5501, 0.746], ["O", 0.702, 0.7699, 0.6853], ["Mg", 0.1408, 0.478, 0.5093], ["Mg", 0.6724, 0.6181, 0.46], ["O", 0.5259, 0.075, 0.9758], ["Mg", 0.8185, 0.0162, 0.0181], ["O", 0.8316, 0.6266, 0.3654], ["Mg", 0.142, 0.7157, 0.5977], ["O", 0.7419, 0.5032, 0.5726], ["O", 0.9613, 0.875, 0.3558], ["O", 0.9476, 0.3515, 0.0087], ["O", 0.6233, 0.2307, 0.629], ["Mg", 0.4086, 0.5589, 0.6907], ["O", 0.6787, 0.7382, 0.1806], ["O", 0.3213, 0.7035, 0.6488], ["Mg", 0.8881, 0.408, 0.6044], ["O", 0.4274, 0.6777, 0.3218], ["O", 0.0584, 0.1798, 0.8535], ["O", 0.0405, 0.5643, 0.6324], ["O", 0.5634, 0.4799, 0.7491], ["Mg", 0.4767, 0.1228, 0.6525], ["O", 0.503, 0.5801, 0.0787], ["O", 0.4476, 0.9008, 0.5979], ["Mg", 0.9158, 0.4637, 0.326], ["O", 0.4459, 0.3675, 0.2531], ["O", 0.1767, 0.4019, 0.8574], ["Mg", 0.3636, 0.0723, 0.9104], ["O", 0.9291, 0.7956, 0.6063], ["O", 0.2354, 0.7597, 0.9919], ["O", 0.7468, 0.8841, 0.91], ["Mg", 0.389, 0.3846, 0.0919], ["O", 0.2393, 0.2846, 0.0905], ["Ta", 0.3173, 0.8727, 0.7005], ["Mg", 0.1605, 0.6036, 0.2746], ["O", 0.8659, 0.4376, 0.7754]]}, "structure_after_r2scan": {"lattice_angstrom": [[10.939, 0.077, 0.003], [0.077, 11.297, -0.022], [0.003, -0.022, 11.426]], "sites_fractional": [["O", 0.4061, 0.9029, 0.8392], ["Mg", 0.0848, 0.0578, 0.9638], ["O", 0.3594, 0.2034, 0.7773], ["O", 0.8692, 0.909, 0.1542], ["Mg", 0.6353, 0.3484, 0.2739], ["O", 0.5895, 0.7882, 0.4466], ["Mg", 0.0154, 0.5307, 0.7987], ["Ta", 0.5423, 0.5169, 0.9255], ["Mg", 0.1128, 0.3021, 0.9825], ["Ta", 0.2319, 0.3125, 0.7363], ["O", 0.4579, 0.357, 0.4746], ["Mg", 0.8588, 0.2544, 0.1283], ["O", 0.1454, 0.7914, 0.7644], ["Mg", 0.0547, 0.1013, 0.6902], ["O", 0.9136, 0.7138, 0.8365], ["Ta", 0.4158, 0.2148, 0.3677], ["Mg", 0.6308, 0.2069, 0.9509], ["Mg", 0.5892, 0.4082, 0.5904], ["O", 0.8791, 0.2271, 0.6134], ["Mg", 0.2493, 0.1329, 0.1759], ["O", 0.2427, 0.2375, 0.3336], ["O", 0.2905, 0.4328, 0.6462], ["Ta", 0.5528, 0.8215, 0.2813], ["O", 0.7222, 0.1473, 0.0898], ["O", 0.8516, 0.6398, 0.1087], ["Mg", 0.5645, 0.0682, 0.1427], ["O", 0.2858, 0.5209, 0.1274], ["O", 0.6257, 0.9699, 0.2782], ["Mg", 0.8562, 0.7555, 0.2465], ["O", 0.2018, 0.7533, 0.223], ["O", 0.7647, 0.1827, 0.8352], ["Mg", 0.2376, 0.5557, 0.9683], ["O", 0.1258, 0.2585, 0.6247], ["O", 0.0985, 0.6568, 0.4352], ["O", 0.4314, 0.8452, 0.1648], ["O", 0.0552, 0.0602, 0.517], ["O", 0.1472, 0.9954, 0.2467], ["Mg", 0.1373, 0.8195, 0.3669], ["Mg", 0.2298, 0.0277, 0.5166], ["O", 0.0644, 0.5991, 0.9528], ["Ta", 0.4373, 0.5022, 0.3807], ["Mg", 0.6978, 0.5664, 0.1804], ["Mg", 0.9348, 0.6465, 0.5076], ["O", 0.7518, 0.0186, 0.5267], ["Mg", 0.2009, 0.3807, 0.2359], ["Mg", 0.9046, 0.288, 0.8526], ["Mg", 0.0034, 0.219, 0.4732], ["O", 0.6092, 0.0269, 0.7145], ["O", 0.2324, 0.8527, 0.508], ["O", 0.2436, 0.0327, 0.0276], ["O", 0.9876, 0.3914, 0.4543], ["Mg", 0.4062, 0.7466, 0.5008], ["O", 0.6864, 0.6063, 0.8989], ["O", 0.3867, 0.5685, 0.8766], ["Mg", 0.5823, 0.9432, 0.863], ["Mg", 0.9249, 0.9473, 0.514], ["O", 0.4185, 0.1161, 0.2297], ["O", 0.2618, 0.4873, 0.3726], ["O", 0.609, 0.5131, 0.3291], ["O", 0.0494, 0.4765, 0.2186], ["Mg", 0.7196, 0.0855, 0.3709], ["Mg", 0.2545, 0.8863, 0.1257], ["O", 0.0024, 0.9088, 0.946], ["Mg", 0.785, 0.7241, 0.9772], ["Mg", 0.3655, 0.6744, 0.1561], ["O", 0.788, 0.3982, 0.2077], ["O", 0.9767, 0.1083, 0.095], ["O", 0.6004, 0.2064, 0.3544], ["O", 0.5349, 0.3555, 0.9785], ["Ta", 0.9741, 0.0095, 0.2409], ["O", 0.8937, 0.1321, 0.3271], ["Ta", 0.747, 0.1356, 0.6721], ["O", 0.4882, 0.5724, 0.5295], ["Mg", 0.6198, 0.9024, 0.579], ["Mg", 0.9584, 0.5079, 0.0754], ["O", 0.3863, 0.1184, 0.5011], ["Ta", 0.0868, 0.7671, 0.9143], ["Ta", 0.8455, 0.8417, 0.7469], ["O", 0.8921, 0.0035, 0.7186], ["O", 0.2217, 0.0102, 0.6977], ["Mg", 0.7349, 0.5436, 0.7442], ["O", 0.7028, 0.7874, 0.686], ["Mg", 0.1408, 0.4777, 0.5072], ["Mg", 0.6744, 0.6188, 0.455], ["O", 0.5269, 0.07, 0.9705], ["Mg", 0.8264, 0.0073, 0.0181], ["O", 0.8348, 0.6294, 0.3689], ["Mg", 0.1368, 0.7163, 0.5994], ["O", 0.747, 0.5098, 0.5737], ["O", 0.9589, 0.8775, 0.3555], ["O", 0.9448, 0.3481, 0.0083], ["O", 0.6208, 0.24, 0.6285], ["Mg", 0.4059, 0.5565, 0.6964], ["O", 0.6723, 0.7405, 0.2072], ["O", 0.3206, 0.7007, 0.6535], ["Mg", 0.8968, 0.4088, 0.6039], ["O", 0.425, 0.6753, 0.3284], ["O", 0.072, 0.188, 0.8493], ["O", 0.0406, 0.5593, 0.6336], ["O", 0.5645, 0.477, 0.7504], ["Mg", 0.4729, 0.136, 0.6518], ["O", 0.5319, 0.5725, 0.083], ["O", 0.4433, 0.8985, 0.6021], ["Mg", 0.9073, 0.4687, 0.3212], ["O", 0.4483, 0.3662, 0.256], ["O", 0.169, 0.4131, 0.8593], ["Mg", 0.3622, 0.0678, 0.9087], ["O", 0.9383, 0.7962, 0.6058], ["O", 0.2331, 0.7598, 0.9939], ["O", 0.7499, 0.8861, 0.9058], ["Mg", 0.3951, 0.38, 0.0953], ["O", 0.2421, 0.2848, 0.092], ["Ta", 0.3161, 0.8685, 0.7058], ["Mg", 0.1561, 0.6012, 0.2764], ["O", 0.8749, 0.435, 0.7738]]}, "run_times": ["r²SCAN and HSE06 on the channel's crystal in our DFT code (4 atoms): 11 s on 16 vCPUs (Intel Xeon).", "melt, quench and vibrations of the glass with PET-MAD, 6 runs (115 atoms): 1,229 to 3,295 s each on 4 vCPUs (AMD EPYC, Intel Xeon).", "r²SCAN relaxation of the glass in our DFT code, 6 runs (115 atoms): 214 to 335 s each on 16 vCPUs (AMD EPYC, Intel Xeon).", "levels of the glass in our DFT code, once with HSE06 and twice with dielectric-dependent PBE0, 6 runs (115 atoms): 270 to 458 s each on 16 vCPUs (AMD EPYC, Intel Xeon).", "melt and quench of the insulator on the channel with PET-MAD, 10 runs (292 atoms): 1,232 to 1,845 s each on 16 vCPUs (AMD EPYC, Intel Xeon).", "r²SCAN relaxation of the stack in our DFT code, 10 runs (382 atoms): 300 to 1,001 s each on 16 vCPUs (AMD EPYC, Intel Xeon)."]}